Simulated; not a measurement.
{"formula": "CsRbSnTeS2", "space_group": "C2/m", "property": "lattice thermal conductivity", "of": {"temperature_K": 600}, "method": {"name": "the phonons' Boltzmann equation with three-phonon, four-phonon and isotope scattering, and wave-like tunnelling between branches, on forces from r²SCAN+rVV10", "program": "The DFT code, phono3py 4.13 and FourPhonon 1.3, with our own scripts for the force constants", "known_error": "In our tests near 300 K, some in PBEsol, crystals that were too anharmonic for this method or had imaginary modes came out at 0.3 to 4 times the measured value."}, "notes": ["Cs and Rb are ordered here on sites with like surroundings, over which a real sample may mix them at random. The conductivity is the ordered model's. Scattering by disorder is left out, so the disordered alloy's may be several times lower, above all where it mixes unlike masses.", "Wavevectors q are in the reciprocal axes of the conventional cell.", "The values leave out spin–orbit coupling.", "The remaining notes are on the crystal's structure and ground state.", "The gap in r²SCAN+rVV10 is typically 20 to 30% too narrow, by our tests."], "caution": "Some of these results are doubtful; see the notes after them.", "values": {"conductivity_W_per_m_K": null}, "structure": {"cell": {"a": 14.398, "b": 7.273, "c": 10.6, "beta": 126.8}, "sites": [["Cs", "4i", 0.2262, 0, 0.8568], ["Rb", "4i", 0.4272, 0, 0.6357], ["Sn", "4i", 0.123, 0, 0.19], ["Te", "4i", 0.1076, 0, 0.4294], ["S", "4g", 0, 0.2496, 0], ["S", "4i", 0.305, 0, 0.2403]], "relaxed_in": "r²SCAN+rVV10", "starting_structure": "a calculated one from the Open Quantum Materials Database"}, "ground_state": {"method": "r²SCAN+rVV10", "program": "dft", "energy_above_hull_meV_per_atom": 1, "magnetic_order": "none"}, "notes_on_the_results": {"notes": ["The conductivity isn't settled, since in displacements as large as thermal motion's at 600 K the cubic forces are 31.6% of the harmonic ones, and we trust force constants of the lattice at rest only up to 30%. The fitted force constants give no imaginary phonon.", "Its phonons' widths are on average 17.0% of their frequencies, counting none as over 100%, where we trust this perturbation theory only up to 8%. Without four-phonon scattering, whose calculated rates are unsure once they are so high, the mean width would be 8.9%. The solution itself came to 0.31 W/(m K), as a mean over directions. That and the figures below may be far off, and count as no values. In our tests, crystals that were too anharmonic mostly came out at 0.4 to 0.9 times their measured conductivities, but CuI at 4 times. The force constants were fitted to the forces in 118 randomly displaced supercells, with Born charges found by perturbation theory with r²SCAN.", "By direction, the solution came to 0.30 W/(m K) along a, 0.34 along b and 0.27 along c, and its principal values are 0.27, 0.33 and 0.34. The lowest lies 7° from c.", "The heat capacity is 1.11 MJ/(m³ K). In displacements as large as classical thermal motion's, the cubic forces are 32% of the harmonic ones. The strongest bonds set that figure, which says little of a loosely held atom. Over all the modes, most of which carry little heat, the phonons' widths are on average 17.0% of their frequencies, and would be 8.9% without four-phonon scattering. Four-phonon collisions make 35% of the scattering of those that carry the heat.", "Half of the heat is carried by phonons below 23 cm⁻¹, and nine tenths below 72, in a spectrum that reaches 394 and whose widest gap runs from 325 to 376. Half is carried by free paths of over 2.7 nm, in modes that hold 1.4% of the heat capacity. Half is carried by phonons that are faster than 1.6 km/s, and half by those that live longer than 1.6 ps. These medians follow whichever modes still carry the heat, so more scattering can raise them.", "By frequency, in steps of 50 cm⁻¹ from zero, the shares of the heat are 84, 9, 0, 0, 0 and 3%, with 3% above 300. By branch, counted from the lowest at each wavevector, the first 6 carry 20, 28, 17, 6, 3 and 3%, and the other 30 together 23%.", "These are the 8 modes with the largest shares of the heat on this mesh of 770 wavevectors, each with its number of equivalent wavevectors, its frequency, speed and lifetime, and their joint share: branch 2 at q = (0, 0, 1/7), ×2, 10 cm⁻¹, 2.5 km/s, 13 ps, 2.5%; branch 3 at q = (1/5, 1/11, −1/7), ×4, 15 cm⁻¹, 2.2 km/s, 8.9 ps, 1.9%; branch 2 at q = (0, 1/11, 1/7), ×4, 13 cm⁻¹, 2.7 km/s, 4.6 ps, 1.6%; branch 1 at q = (0, 1/11, 1/7), ×4, 11 cm⁻¹, 2.3 km/s, 6.1 ps, 1.6%; branch 3 at q = (0, 1/11, 0), ×2, 12 cm⁻¹, 2.9 km/s, 7.7 ps, 1.5%; branch 2 at q = (1/5, 1/11, 0), ×4, 13 cm⁻¹, 2.6 km/s, 4.7 ps, 1.5%; branch 2 at q = (1/5, 0, −1/7), ×2, 10 cm⁻¹, 2.6 km/s, 7.4 ps, 1.4%; branch 2 at q = (1/5, 0, 0), ×2, 7 cm⁻¹, 1.7 km/s, 16 ps, 1.4%. The modes nearest Γ also stand for the longer waves that the mesh misses, so their shares, and those of the lowest frequencies, depend on the mesh. The four-phonon rates are sampled at random, so the lifetime and share of a mode that is scattered mostly that way can be far off.", "It would be 36% higher without four-phonon scattering, the same with one isotope of each element, and 1% lower by relaxation times, which treat every collision as resisting the flow. Tunnelling between modes gives 48% of it, or 0.15 W/(m K), which is left out of the shares of the heat above. Our own correction for the longest sound waves, which phono3py's mesh samples poorly, gives 5% of the conductivity. In grains of 100 nm, whose walls scatter every phonon, it is 0.30 W/(m K), or 97% as much. That includes 0.15 W/(m K) of tunnelling, which was calculated again with the walls' scattering added to the modes' widths. Of the heat in those grains, tunnelling aside, half is carried below 24 cm⁻¹ and nine tenths below 77, and the lowest three branches carry 62%. With tunnelling, the conductivity within such a grain is 0.29 W/(m K) along a, 0.33 along b and 0.26 along c. Tunnelling isn't calculated again for the mean values without four-phonon scattering and with one isotope of each element, but is held at 0.15 W/(m K).", "By the fitted force constants, the lowest optical mode at Γ is 22 cm⁻¹, moving the atoms mostly along b, with 54% of its kinetic energy on Te and 34% on Rb; and the lowest mode of the waves that double the cell, at the zone-boundary point q = (1, 0, 0), is 9 cm⁻¹, moving the atoms mostly along b, with 55% of its kinetic energy on Te and 31% on Rb. Under 40 cm⁻¹ the fit can be off by tens of cm⁻¹, and can hide a weak instability. A mode can be low because its atoms are heavy, so these shares needn't show which atom is held most loosely.", "At 600 K its phonons are strongly damped. Heat then also shifts their frequencies, which is left out, and can change the value by a third or more.", "In its harmonic spectrum, by frozen waves, a mode at Γ or on the zone's boundary is too soft, beside the calculation's noise, to be sure of its frequency or that it's real."]}, "run_times": {"this_property": ["Drawing of randomly displaced supercells: 2 s on 4 vCPUs (AMD EPYC).", "r²SCAN+rVV10 single point, 122 runs: from 5 s (36 atoms, 4 k-points) to 1.8 min (60 atoms, 9 k-points) on 16 vCPUs, summing to 30 min.", "r²SCAN DFPT permittivity and Born charges with their ground state (12 atoms, 36 k-points, further k-points of its own for the field's response): 37 s on 16 vCPUs (Intel Xeon).", "phono3py and FourPhonon, phonon Boltzmann transport with three-phonon scattering and randomly sampled four-phonon processes, after a fit of force constants to given forces (12 atoms, 770 three-phonon q-points): 7.5 min on 16 vCPUs (Intel Xeon).", "Together these used 10 vCPU-hours."]}}